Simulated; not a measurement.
{"formula": "ZnInGaTe2Se2", "space_group": "C2", "property": "electric field gradients and quadrupole couplings", "method": {"name": "r²SCAN+rVV10", "program": "dft", "known_error": "In our tests on 74 crystals, 83 quadrupole couplings of various elements lay typically 10% from the measured ones, and within 25% four times in five, though small ones can be far off."}, "notes": ["The gradients are for atoms at rest. Vzz is the tensor's principal value of largest size. A coupling is the size of eQVzz/h, for the isotope's tabulated quadrupole moment Q (Stone, IAEA, INDC(NDS)-0833, 2021).", "Spin–orbit coupling is left out, which can move the gradients at and beside In and Te. In our tests it moved some heavy elements' by next to nothing, and Bi's in Bi₂Se₃ by over half.", "The remaining notes are on the crystal's structure and ground state.", "The gap in r²SCAN+rVV10 is typically 20 to 30% too narrow, by our tests.", "With spin–orbit coupling a gap in r²SCAN+rVV10 is usually too narrow, so it needn't be nearer the real one than the gap without."], "structure": {"cell": {"a": 8.259, "b": 11.351, "c": 5.954, "beta": 133.82}, "sites": [["Zn", "2a", 0, 0, 0], ["In", "2a", 0, 0.503, 0], ["Ga", "2b", 0, 0.7655, 0.5], ["Te", "4c", 0.2184, 0.1463, 0.4764], ["Se", "4c", 0.2372, 0.8701, 0.9943]], "relaxed_in": "r²SCAN+rVV10", "starting_structure": "a calculated one from the Open Quantum Materials Database"}, "values": {"sites": {"Zn": {"Vzz_1e21_V_per_m2": 0.84, "asymmetry": 0.38, "isotope": "67Zn", "quadrupole_coupling_size_MHz": 2.47, "highest_NQR_line_MHz": 0.721}, "In": {"Vzz_1e21_V_per_m2": -2.55, "asymmetry": 0.33, "isotope": "115In", "quadrupole_coupling_size_MHz": 47.6, "highest_NQR_line_MHz": 7.87}, "Ga": {"Vzz_1e21_V_per_m2": 1.07, "asymmetry": 0.6, "Vzz_axis": "along b", "isotope": "69Ga", "quadrupole_coupling_size_MHz": 4.42, "highest_NQR_line_MHz": 2.34}, "Te": {"Vzz_1e21_V_per_m2": -28.5, "asymmetry": 0.48}, "Se": {"Vzz_1e21_V_per_m2": -19.6, "asymmetry": 0.39}}}, "ground_state": {"method": "r²SCAN+rVV10", "program": "dft", "energy_above_hull_meV_per_atom": 28, "magnetic_order": "none"}, "notes_on_the_results": {"notes": ["By Löwdin's projections, Ga's p orbital along the axis of Vzz holds 0.62 electrons, and the two across it 0.61 each on average. These counts move charge from anions to cations, so they compare only between sites with like neighbours, and to about 0.03 electron. In our tests an imbalance of under 0.2 electron followed the gradient poorly."]}, "run_times": {"this_property": ["r²SCAN+rVV10 single point with electric field gradients (7 atoms, 200 k-points): 36 s on 4 vCPUs (AMD EPYC).", "r²SCAN+rVV10 single point (7 atoms, 200 k-points): 53 s on 4 vCPUs (AMD EPYC).", "Together these used 5.9 vCPU-minutes."]}}